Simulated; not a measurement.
{"formula": "WRh2Ir", "space_group": "Amm2", "property": "electric field gradients and quadrupole couplings", "method": {"name": "r²SCAN", "program": "dft", "known_error": "These runs use's own PAW data, which differ from the ground state's."}, "notes": ["The gradients are for atoms at rest. Vzz is the tensor's principal value of largest size. A coupling is the size of eQVzz/h, for the isotope's tabulated quadrupole moment Q (Stone, IAEA, INDC(NDS)-0833, 2021). A site's number counts its element's sites in the structure's order.", "Spin–orbit coupling is left out, which can move the gradients at and beside W and Ir. In our tests it moved some heavy elements' by next to nothing, and Bi's in Bi₂Se₃ by over half.", "We haven't compared a gradient at W1 and W2 with measurement, so the known error doesn't cover it."], "caution": "Some of these results are doubtful; see the notes after them.", "values": {"sites": {"W1": {"Vzz_1e21_V_per_m2": -11.6, "asymmetry": 0.36}, "W2": {"Vzz_1e21_V_per_m2": 3.7, "asymmetry": 0.01}, "Rh1": {"Vzz_1e21_V_per_m2": -2.14, "asymmetry": 0.37}, "Rh2": {"Vzz_1e21_V_per_m2": 1.69, "asymmetry": 0.52}, "Rh3": {"Vzz_1e21_V_per_m2": -1.73, "asymmetry": 0.67}, "Ir": {"Vzz_1e21_V_per_m2": 5.19, "asymmetry": 0.96, "Vzz_axis": "at 69° to its shortest bond (to Rh)", "isotope": "191Ir", "quadrupole_coupling_size_MHz": 102, "highest_NQR_line_MHz": 58.5}}}, "structure": {"cell": {"a": 4.36, "b": 5.487, "c": 9.479}, "sites": [["W", "2a", 0, 0, 0], ["W", "2b", 0.5, 0, 0.332], ["Rh", "2a", 0, 0, 0.5004], ["Rh", "2b", 0.5, 0, 0.8328], ["Rh", "4d", 0, 0.2495, 0.251], ["Ir", "4e", 0.5, 0.2487, 0.5829]], "relaxed_in": "r²SCAN", "starting_structure": "a calculated one from the Open Quantum Materials Database"}, "ground_state": {"method": "r²SCAN", "program": "dft", "energy_above_hull_meV_per_atom": 0, "magnetic_order": "none"}, "notes_on_the_results": {"notes": ["By Löwdin's projections in the DFT code, Ir's d orbitals hold 7.86 electrons, and dxy + dx²−y² − (dxz + dyz)/2 − dz² is −0.01, with z along the axis of Vzz. These counts move charge from anions to cations, so they compare only between sites with like neighbours, and to about 0.03 electron. A positive imbalance makes Vzz more positive, but uneven p orbitals, which aren't counted, often outweigh it.", "The gradient at Ir is less sure than the known error says.", "At W1, W2, Rh1, Rh2 and Rh3, a coarser mesh of k-points may change the gradient by up to a quarter, or by 0.04 × 10²¹ V/m² where it is small.", "Where the asymmetry is near 1, Vzz's sign and axis say little."]}, "run_times": {"this_property": ["r²SCAN single point with electric field gradients (8 atoms, 3,744 k-points): 1.9 min on 4 vCPUs (Intel Xeon).", "r²SCAN single point with electric field gradients on a coarser k-mesh as a check (8 atoms, 1,728 k-points): 87 s on 4 vCPUs (Intel Xeon).", "r²SCAN single point (8 atoms, 864 k-points): 48 s on 4 vCPUs (AMD EPYC).", "Together these used 17 vCPU-minutes."]}}